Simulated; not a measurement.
{"formula": "Cu3Ag", "space_group": "P6_3/mmc", "property": "Bader charges", "method": {"name": "r²SCAN, with Bader's analysis of the density", "program": "our DFT code", "known_error": "In our tests on over 100 crystals, our DFT code's and VASP's mean charges of an element differed by 0.01 e in the median, and by about 0.3 e at most, in perchlorates, where our DFT code's match a calculation with all the electrons."}, "notes": ["A Bader charge is not an oxidation state: in a salt it's usually smaller, and in an alloy it also counts how the atoms share the space.", "Our own script averages the atoms' charges, and gives any maximum of the density on a bond between two like atoms of a non-metal or metalloid to those atoms.", "Electrons between the atoms, as in an electride, count as an atom's unless the density has a maximum there."], "caution": "The crystal's structure or ground state is in some doubt; see the notes after the results.", "values": {"mean_charges_e": {"Cu": 0.06, "Ag": -0.18}, "mean_basin_volumes_Å3": {"Cu": 12.0, "Ag": 15.9}}, "structure": {"cell": {"a": 5.292, "c": 4.273}, "sites": [["Cu", "6h", 0.8399, 0.6798, 0.25], ["Ag", "2c", "1/3", "2/3", 0.25]], "relaxed_in": "r²SCAN", "starting_structure": "a calculated one from the Alexandria database"}, "ground_state": {"method": "r²SCAN", "program": "our DFT code", "energy_above_hull_meV_per_atom": 102, "magnetic_order": "none"}, "notes_on_the_results": {"notes": ["The remaining notes are on the crystal's structure and ground state.", "Another structure of this formula, one from OQMD in space group P4/nmm, lies 44 meV per atom below the crystal."]}, "run_times": {"this_property": ["Our DFT code, r²SCAN single point with Bader charges (8 atoms, 1,200 k-points): 34 s on 4 vCPUs (Intel Xeon)."]}}